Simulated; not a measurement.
{"formula": "CaP", "space_group": "P-62m", "property": "point defect", "of": {"defect": "O on P's site", "site": ["P", "4h", "1/3", "2/3", 0.2007]}, "method": {"name": "HSE06 supercell at one k-point, with the atoms held where r²SCAN left them after a search in PBEsol, and corrected for its size", "program": "VASP 6.6.1, with our DFT code for the band gap and the permittivities, and pydefect 0.10.1 for the correction"}, "notes": ["Charges from +1 to −1 were calculated, in a supercell of 48 atoms whose images lie 9.5 Å apart. There, at one mean-value k-point, away from Γ, VASP relaxed eleven defect structures with PBEsol, and then, with r²SCAN, the best at each charge that the defect held. A relaxation stops, often at its first step in the second functional, once it is predicted to gain under 4 meV more in the first or 8 meV in the second, and that gain is counted. One that runs out of steps may have up to 50 meV left. The size correction (after Kumagai and Oba) uses a static permittivity of 10.0 to 15.3 by axis. Of two sites it is on the one that is lowest at a charge of +1, by 0.22 eV in PBEsol. Its other charges were started only there, and on another site its levels may differ.", "Only the nearest neighbours are listed, so longer bonds may be left out."], "caution": "Some of these results are doubtful; see the notes after them.", "values": {"host_band_gap_eV": 1.0, "stable_charges": [1, -1], "further_charges_may_be_stable": true, "transition_levels": [{"charges": "+1/-1", "above_valence_band_eV": 0.13, "below_conduction_band_eV": 0.87}]}, "structure": {"cell": {"a": 7.638, "c": 5.724}, "sites": [["Ca", "3f", 0.3083, 0, 0], ["Ca", "3g", 0.6428, 0, 0.5], ["P", "2e", 0, 0, 0.3042], ["P", "4h", "1/3", "2/3", 0.2007]], "relaxed_in": "r²SCAN", "starting_structure": "a calculated one from the Materials Project"}, "ground_state": {"method": "r²SCAN", "program": "our DFT code", "energy_above_hull_meV_per_atom": 0, "magnetic_order": "none"}, "notes_on_the_results": {"notes": ["VASP then ran HSE06 on four of the defect's structures and on the perfect cell, with the atoms held. Those are the states that were stable in r²SCAN or might become so, and the hybrid hasn't tested any other charge. The valence-band top is the perfect cell's highest level, moved by r²SCAN's step from its k-point to the true top, and the gap of 1.0 eV is HSE06's by our DFT code.", "As the Fermi level rises through the gap, the defect's charge goes from +1 to −1. (+1/−1) lies 0.13 eV above the valence-band top and 0.87 eV below the conduction-band bottom. It takes more than one electron at once, but there the charge 0 lies 0.08 eV higher by a hydrogen-like estimate, so near that a negative U isn't shown.", "Counting from the valence-band top, the study from r²SCAN's energies, in the same gap, has (0/−1) shallow, about 0.054 eV from the valence-band top by a hydrogen-like model.", "At a charge of +1, it has 1 P at 1.77 Å, where P had 1 P at 2.30 Å, and lies 0.8 Å off the site. At a charge of −1, it has 3 Ca at 2.31 to 2.38 Å and 1 P at 2.80 Å, where P had 1 P at 2.30 Å (of which 1 P is now 3.29 Å away), and lies 0.8 Å off the site.", "A charge of 0 came out stable in r²SCAN, and here its energy is only an estimate, so the level that skips it may be false.", "The remaining notes are on the crystal's structure and ground state.", "At its size, the gap in r²SCAN is typically 20 to 40% too narrow, by our tests, and can be under half the real one."], "on_the_method": {"known_error": "Twenty donors' levels were 0.13 eV from measured ones on average, but the eight deeper than 0.1 eV were 0.3 off and the worst 1.2."}}, "run_times": {"this_property": ["Our DFT code, r²SCAN single point (12 atoms, 36 k-points): 12 s on 4 vCPUs (Intel Xeon).", "Our DFT code, HSE06 single point with band energies (12 atoms, 80 k-points, bands at 2 k-points): 78 s on 16 vCPUs (Intel Xeon).", "Our DFT code, r²SCAN single point with band energies (12 atoms, 80 k-points, bands at 4 k-points): 11 s on 4 vCPUs (Intel Xeon).", "Our DFT code, r²SCAN DFPT Γ-point phonons, permittivity and Born charges with their ground state (12 atoms, 96 k-points, 288-point k-mesh for the density and further k-points of its own for the field's response): 81 s on 16 vCPUs (AMD EPYC).", "pydefect, finite-size charge corrections, 14 runs: 2 to 4 s each on 4 vCPUs (AMD EPYC), summing to 39 s.", "Its runs, timed or not, include those on the perfect crystal, and the semilocal search for the defect's structures."]}}